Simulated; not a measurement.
{"series": "The ions of Ti(OH)3X, in the gas", "what_changes": "the ligand X", "about": "These values are gathered from the members' own records, and the series may have further members that aren't given here. A pair of members is compared in the methods that have both. The methods disagree on it if two put it in opposite orders, each by more than any stated margin, and it's otherwise too close to tell if one is within that margin. Signs are counted likewise. A percentage is null where the mean size is within the margin. Agreement between methods doesn't show that they're right.", "quantities": [{"quantity": "the vertical ionisation energy, in eV", "methods_and_checks": ["Single points in PySCF, in a triple-zeta basis with diffuse functions (quadruple zeta for CCSD(T)), on ωB97X-D3(BJ) structures, with a shared spin–orbit shift and, unless the value is vertical, zero-point energy. A member may never have been made. The check that follows covers only the members that are marked as within it. On 24 measured vertical ionisation energies of transition metals' compounds (d⁰ and d¹⁰ halides and oxides, metallocenes and two carbonyls), ωB97M-V is off by a mean of 0.22 eV (2.3%), which passes the limit of 5% that was set beforehand, as do its trends."], "members": [{"member": "TiCp(OH)3 (X = Cp)", "ωB97M-V": 9.14, "PBE0-D3(BJ)": 9.01, "r²SCAN-D4": 8.83, "B2GP-PLYP-D3(BJ)": 9.14}, {"member": "TiF(OH)3 (X = F)", "ωB97M-V": 12.08, "PBE0-D3(BJ)": 11.68, "r²SCAN-D4": 11.33, "B2GP-PLYP-D3(BJ)": 12.05, "CCSD(T)": 12.13}, {"member": "TiCl(OH)3 (X = Cl)", "ωB97M-V": 11.09, "PBE0-D3(BJ)": 10.84, "r²SCAN-D4": 10.59, "B2GP-PLYP-D3(BJ)": 10.99, "CCSD(T)": 11.07}, {"member": "Ti(NMe2)(OH)3 (X = NMe2, dimethylamido)", "ωB97M-V": 8.38, "PBE0-D3(BJ)": 8.24, "r²SCAN-D4": 8.11, "B2GP-PLYP-D3(BJ)": 8.4, "CCSD(T)": 8.51}, {"member": "Ti(OH)4 (X = OH, hydroxo)", "ωB97M-V": 11.43, "PBE0-D3(BJ)": 11.03, "r²SCAN-D4": 10.61, "B2GP-PLYP-D3(BJ)": 11.45, "CCSD(T)": 11.48}], "agreement": {"margin": 0.05, "all methods": {"on_each_member's_sign": {"agree": 5, "disagree": 0}, "on_each_pair's_order": {"agree": 9, "disagree": 0, "too_close_to_tell": 1}}, "PBE0-D3(BJ) against ωB97M-V": {"on_each_member's_sign": {"agree": 5, "disagree": 0}, "on_each_pair's_order": {"agree": 10, "disagree": 0}, "mean_difference": -0.264, "mean_absolute_difference_as_percent_of_the_mean_size": 2.5, "mean_absolute_difference_in_changes_between_members_as_percent_of_their_mean_size": 8.3}, "r²SCAN-D4 against ωB97M-V": {"on_each_member's_sign": {"agree": 5, "disagree": 0}, "on_each_pair's_order": {"agree": 9, "disagree": 0, "too_close_to_tell": 1}, "mean_difference": -0.53, "mean_absolute_difference_as_percent_of_the_mean_size": 5.1, "mean_absolute_difference_in_changes_between_members_as_percent_of_their_mean_size": 15.9}, "B2GP-PLYP-D3(BJ) against ωB97M-V": {"on_each_member's_sign": {"agree": 5, "disagree": 0}, "on_each_pair's_order": {"agree": 10, "disagree": 0}, "mean_difference": -0.018, "mean_absolute_difference_as_percent_of_the_mean_size": 0.3, "mean_absolute_difference_in_changes_between_members_as_percent_of_their_mean_size": 3.0}, "CCSD(T) against ωB97M-V": {"on_each_member's_sign": {"agree": 4, "disagree": 0}, "on_each_pair's_order": {"agree": 6, "disagree": 0}, "mean_difference": 0.0525, "mean_absolute_difference_as_percent_of_the_mean_size": 0.6, "mean_absolute_difference_in_changes_between_members_as_percent_of_their_mean_size": 3.9}}}, {"quantity": "the adiabatic ionisation energy, in eV", "methods_and_checks": ["Single points in PySCF, in a triple-zeta basis with diffuse functions (quadruple zeta for CCSD(T)), on ωB97X-D3(BJ) structures, with a shared spin–orbit shift and, unless the value is vertical, zero-point energy. A member may never have been made. Each ion has the lowest form that any start reached. Other isomers weren't searched for, and may lie lower. The check that follows covers only the members that are marked as within it. On 23 measured adiabatic ionisation energies of transition metals' compounds (small oxides, carbonyls, Cp compounds and three monofluorides), ωB97M-V is off by a mean of 0.22 eV (2.9%), which passes the limit of 5% that was set beforehand, as do its trends."], "members": [{"member": "TiCp(OH)3 (X = Cp)", "ωB97M-V": 8.28, "PBE0-D3(BJ)": 8.21, "r²SCAN-D4": 8.12, "B2GP-PLYP-D3(BJ)": 8.31}, {"member": "TiF(OH)3 (X = F)", "ωB97M-V": 10.85, "PBE0-D3(BJ)": 10.76, "r²SCAN-D4": 10.71, "B2GP-PLYP-D3(BJ)": 10.84, "CCSD(T)": 10.91}, {"member": "TiCl(OH)3 (X = Cl)", "ωB97M-V": 10.5, "PBE0-D3(BJ)": 10.34, "r²SCAN-D4": 10.28, "B2GP-PLYP-D3(BJ)": 10.49, "CCSD(T)": 10.59}, {"member": "Ti(NMe2)(OH)3 (X = NMe2, dimethylamido)", "ωB97M-V": 7.49, "PBE0-D3(BJ)": 7.39, "r²SCAN-D4": 7.32, "B2GP-PLYP-D3(BJ)": 7.51, "CCSD(T)": 7.61}, {"member": "Ti(OH)4 (X = OH, hydroxo)", "ωB97M-V": 10.37, "PBE0-D3(BJ)": 10.25, "r²SCAN-D4": 10.19, "B2GP-PLYP-D3(BJ)": 10.34, "CCSD(T)": 10.42}], "agreement": {"margin": 0.05, "all methods": {"on_each_member's_sign": {"agree": 5, "disagree": 0}, "on_each_pair's_order": {"agree": 10, "disagree": 0}}, "PBE0-D3(BJ) against ωB97M-V": {"on_each_member's_sign": {"agree": 5, "disagree": 0}, "on_each_pair's_order": {"agree": 10, "disagree": 0}, "mean_difference": -0.108, "mean_absolute_difference_as_percent_of_the_mean_size": 1.1, "mean_absolute_difference_in_changes_between_members_as_percent_of_their_mean_size": 2.3}, "r²SCAN-D4 against ωB97M-V": {"on_each_member's_sign": {"agree": 5, "disagree": 0}, "on_each_pair's_order": {"agree": 10, "disagree": 0}, "mean_difference": -0.174, "mean_absolute_difference_as_percent_of_the_mean_size": 1.8, "mean_absolute_difference_in_changes_between_members_as_percent_of_their_mean_size": 2.0}, "B2GP-PLYP-D3(BJ) against ωB97M-V": {"on_each_member's_sign": {"agree": 5, "disagree": 0}, "on_each_pair's_order": {"agree": 10, "disagree": 0}, "mean_difference": 0.0, "mean_absolute_difference_as_percent_of_the_mean_size": 0.2, "mean_absolute_difference_in_changes_between_members_as_percent_of_their_mean_size": 1.7}, "CCSD(T) against ωB97M-V": {"on_each_member's_sign": {"agree": 4, "disagree": 0}, "on_each_pair's_order": {"agree": 6, "disagree": 0}, "mean_difference": 0.08, "mean_absolute_difference_as_percent_of_the_mean_size": 0.8, "mean_absolute_difference_in_changes_between_members_as_percent_of_their_mean_size": 2.4}}}, {"quantity": "the adiabatic electron affinity, in eV", "methods_and_checks": ["Single points in PySCF, in a triple-zeta basis with diffuse functions (quadruple zeta for CCSD(T)), on ωB97X-D3(BJ) structures, with a shared spin–orbit shift and, unless the value is vertical, zero-point energy. A member may never have been made. Each ion has the lowest form that any start reached. Other isomers weren't searched for, and may lie lower. The check that follows covers only the members that are marked as within it. On 36 measured adiabatic electron affinities of transition metals' compounds (mostly oxides and carbonyls, with only two halides), ωB97M-V is off by a mean of 0.20 eV (9.8%), which passes the limit of 12% that was set beforehand, as do its trends."], "members": [{"member": "TiCp(OH)3 (X = Cp)", "ωB97M-V": 0.72, "PBE0-D3(BJ)": 0.52, "r²SCAN-D4": 0.29, "B2GP-PLYP-D3(BJ)": 0.43}, {"member": "TiF(OH)3 (X = F)", "ωB97M-V": 0.75, "PBE0-D3(BJ)": 0.56, "r²SCAN-D4": 0.24, "B2GP-PLYP-D3(BJ)": 0.58, "CCSD(T)": 0.62}, {"member": "TiCl(OH)3 (X = Cl)", "ωB97M-V": 1.28, "PBE0-D3(BJ)": 1.08, "r²SCAN-D4": 0.74, "B2GP-PLYP-D3(BJ)": 1.03, "CCSD(T)": 1.07}, {"member": "Ti(NMe2)(OH)3 (X = NMe2, dimethylamido)", "ωB97M-V": 0.52, "PBE0-D3(BJ)": 0.34, "r²SCAN-D4": 0.07, "B2GP-PLYP-D3(BJ)": 0.27, "CCSD(T)": 0.32}, {"member": "Ti(OH)4 (X = OH, hydroxo)", "ωB97M-V": 0.51, "PBE0-D3(BJ)": 0.31, "r²SCAN-D4": 0.03, "B2GP-PLYP-D3(BJ)": 0.32, "CCSD(T)": 0.36}], "agreement": {"margin": 0.05, "all methods": {"on_each_member's_sign": {"agree": 4, "disagree": 0, "too_close_to_tell": 1}, "on_each_pair's_order": {"agree": 8, "disagree": 0, "too_close_to_tell": 2}}, "PBE0-D3(BJ) against ωB97M-V": {"on_each_member's_sign": {"agree": 5, "disagree": 0}, "on_each_pair's_order": {"agree": 8, "disagree": 0, "too_close_to_tell": 2}, "mean_difference": -0.194, "mean_absolute_difference_as_percent_of_the_mean_size": 25.7, "mean_absolute_difference_in_changes_between_members_as_percent_of_their_mean_size": 2.8}, "r²SCAN-D4 against ωB97M-V": {"on_each_member's_sign": {"agree": 4, "disagree": 0, "too_close_to_tell": 1}, "on_each_pair's_order": {"agree": 8, "disagree": 0, "too_close_to_tell": 2}, "mean_difference": -0.482, "mean_absolute_difference_as_percent_of_the_mean_size": 63.8, "mean_absolute_difference_in_changes_between_members_as_percent_of_their_mean_size": 15.8}, "B2GP-PLYP-D3(BJ) against ωB97M-V": {"on_each_member's_sign": {"agree": 5, "disagree": 0}, "on_each_pair's_order": {"agree": 8, "disagree": 0, "too_close_to_tell": 2}, "mean_difference": -0.23, "mean_absolute_difference_as_percent_of_the_mean_size": 30.4, "mean_absolute_difference_in_changes_between_members_as_percent_of_their_mean_size": 16.9}, "CCSD(T) against ωB97M-V": {"on_each_member's_sign": {"agree": 4, "disagree": 0}, "on_each_pair's_order": {"agree": 5, "disagree": 0, "too_close_to_tell": 1}, "mean_difference": -0.172, "mean_absolute_difference_as_percent_of_the_mean_size": 22.5, "mean_absolute_difference_in_changes_between_members_as_percent_of_their_mean_size": 11.4}}}, {"quantity": "the peak of the total cross section for ionisation by electrons, in Å²", "methods_and_checks": ["The binary-encounter-Bethe (BEB) model, on PySCF's Hartree–Fock orbitals with its threshold moved to DFT's ionisation energy, or on G₀W₀'s levels from ωB97X-D3(BJ). Both have core potentials beyond Ne. On 1 measured peak cross section of a transition metal's compound, BEB on Hartree–Fock's levels is off by 0.30 Å² (2.0%), but that is too few to judge."], "members": [{"member": "TiCp(OH)3 (X = Cp)", "BEB on Hartree–Fock's levels": 18.4, "BEB on G₀W₀'s levels": 21.8}, {"member": "TiF(OH)3 (X = F)", "BEB on Hartree–Fock's levels": 8.91, "BEB on G₀W₀'s levels": 10.7}, {"member": "TiCl(OH)3 (X = Cl)", "BEB on Hartree–Fock's levels": 11.3, "BEB on G₀W₀'s levels": 13.1}, {"member": "Ti(NMe2)(OH)3 (X = NMe2, dimethylamido)", "BEB on Hartree–Fock's levels": 16.0, "BEB on G₀W₀'s levels": 18.7}, {"member": "Ti(OH)4 (X = OH, hydroxo)", "BEB on Hartree–Fock's levels": 10.4, "BEB on G₀W₀'s levels": 11.9}], "agreement": {"BEB on G₀W₀'s levels against BEB on Hartree–Fock's levels": {"on_each_member's_sign": {"agree": 5, "disagree": 0}, "on_each_pair's_order": {"agree": 10, "disagree": 0}, "mean_difference": 2.24, "mean_absolute_difference_as_percent_of_the_mean_size": 17.2, "mean_absolute_difference_in_changes_between_members_as_percent_of_their_mean_size": 19.2}}}, {"quantity": "the mean static electronic polarisability, in Å³", "methods_and_checks": ["ωB97M-V without its VV10 term, in PySCF, with all electrons in x2c-TZVPPall and diffuse functions. The polarisability is the electronic part alone, from the dipole in small static fields. The check that follows covers only the members that are marked as within it. On 16 measured polarisabilities (of hydrides, halides, three metallocenes and OsO4), ωB97M-V is off by a mean of 0.31 Å³ (3.6%), which passes the limit of 6% that was set beforehand, as do its trends."], "members": [{"member": "TiCp(OH)3 (X = Cp)", "ωB97M-V": 14.8}, {"member": "TiF(OH)3 (X = F)", "ωB97M-V": 7.18}, {"member": "TiCl(OH)3 (X = Cl)", "ωB97M-V": 9.49}, {"member": "Ti(NMe2)(OH)3 (X = NMe2, dimethylamido)", "ωB97M-V": 12.9}, {"member": "Ti(OH)4 (X = OH, hydroxo)", "ωB97M-V": 8.0}]}]}